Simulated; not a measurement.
{"series": "Crystals of M(C12H26N5)(C5H5)2 (C12H26N5 is CC(C)N=C(N=C(N(C)C)N(C)C)[N-]C(C)C; C5H5 is c1cc[cH-]c1)", "what_changes": "the metal M, or the crystal's form", "about": "These values are gathered from the members' own records, and the series may have further members that aren't given here. A pair of members is compared in the methods that have both. The methods disagree on it if two put it in opposite orders, each by more than any stated margin, and it's otherwise too close to tell if one is within that margin. Signs are counted likewise. A percentage is null where the mean size is within the margin. Agreement between methods doesn't show that they're right.", "quantities": [{"quantity": "the static energy of sublimation, in kJ/mol", "methods_and_checks": ["Plane-wave PAW DFT in VASP 6.6.1, at 520 eV, without spin–orbit coupling. rev-vdW-DF2 relaxed the crystal, with its cell and in its starting symmetry unless a mode at Γ proved clearly unstable, and the free molecule. r²SCAN-D4, r²SCAN+rVV10 and, in all but the dearest crystals, PBE0-D4 are single points on those structures. The compound is taken to stay this crystal and to evaporate whole: melting, other crystal forms, the loss of a ligand and decomposition weren't calculated, so a value doesn't show that it can be sublimed. In a check against measurements, rev-vdW-DF2 met our marks for enthalpies and temperatures, but missed our mark for changes between like compounds. They're mostly halides, carbonyls, cyclopentadienyls and β-diketonates, with no amide or alkoxide. Some vibrations, single points and gases' shapes were redone after its first scores. On 69 measured crystals the enthalpy's mean error was 13% in rev-vdW-DF2, 13% in r²SCAN-D4, 19% in r²SCAN+rVV10 and 11% in PBE0-D4, with biases of +8%, +3%, +17% and +3%. Part of that is the measurements', as two of one compound differ by 13% on average, in the 39 that have several. In rev-vdW-DF2 the change between 92 like pairs was off by 14 kJ/mol (81% of its mean size), with the right sign in 40 of the 53 changes of 10 kJ/mol or more. On 29, the kelvins at which a measured pressure is reached were off by 8%, 12%, 8% and 12%, in that order of methods, and the pressures by a mean 1.0, 1.6, 1.0 and 1.7 powers of ten. For the 16 metal-organics, hypothetical packings included, log10 of the calculated pressure over the measured one averaged +1.2, +1.9, +0.1 and +2.4, and 9 M(acac)3's entropies of sublimation were 12 to 20% too high, which r²SCAN+rVV10's high enthalpies offset. Hypothetical packings were off by 24% in 25 enthalpies and 15% in 6 temperatures, in rev-vdW-DF2. The worst temperature, ZrBr4's, was off by -44%."], "members": [{"member": "Dy(C12H26N5)(C5H5)2 in P-1, COD 4308455", "rev-vdW-DF2": 149.8, "r²SCAN-D4": 130.5, "r²SCAN+rVV10": 155.4, "PBE0-D4": 123.0}, {"member": "Yb(C12H26N5)(C5H5)2 in P-1, COD 4308454", "rev-vdW-DF2": 149.0, "r²SCAN-D4": 129.6, "r²SCAN+rVV10": 154.5, "PBE0-D4": 122.1}, {"member": "Lu(C12H26N5)(C5H5)2 in P-1, hypothetical, packed as its analogue in COD 4308454", "rev-vdW-DF2": 148.9, "r²SCAN-D4": 128.6, "r²SCAN+rVV10": 154.4, "PBE0-D4": 120.3}], "agreement": {"margin": 2.0, "all methods": {"on_each_member's_sign": {"agree": 3, "disagree": 0}, "on_each_pair's_order": {"agree": 0, "disagree": 0, "too_close_to_tell": 3}}, "r²SCAN-D4 against rev-vdW-DF2": {"on_each_member's_sign": {"agree": 3, "disagree": 0}, "on_each_pair's_order": {"agree": 0, "disagree": 0, "too_close_to_tell": 3}, "mean_difference": -19.7, "mean_absolute_difference_as_percent_of_the_mean_size": 13.2, "mean_absolute_difference_in_changes_between_members_as_percent_of_their_mean_size": null}, "r²SCAN+rVV10 against rev-vdW-DF2": {"on_each_member's_sign": {"agree": 3, "disagree": 0}, "on_each_pair's_order": {"agree": 0, "disagree": 0, "too_close_to_tell": 3}, "mean_difference": 5.53, "mean_absolute_difference_as_percent_of_the_mean_size": 3.7, "mean_absolute_difference_in_changes_between_members_as_percent_of_their_mean_size": null}, "PBE0-D4 against rev-vdW-DF2": {"on_each_member's_sign": {"agree": 3, "disagree": 0}, "on_each_pair's_order": {"agree": 0, "disagree": 0, "too_close_to_tell": 3}, "mean_difference": -27.4, "mean_absolute_difference_as_percent_of_the_mean_size": 18.4, "mean_absolute_difference_in_changes_between_members_as_percent_of_their_mean_size": null}}}]}